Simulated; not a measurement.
{"formula": "CdPtGeO5", "space_group": "C2/c", "property": "point defect", "of": {"defect": "F on O's site", "site": ["O", "4e", 0, 0.0933, 0.25]}, "method": {"name": "HSE06 supercell at one k-point, with the atoms held where r²SCAN left them after a search in PBEsol, and corrected for its size", "program": "VASP 6.6.1, with our DFT code for the band gap and the permittivities, and pydefect 0.10.1 for the correction"}, "notes": ["Only the nearest neighbours are listed, so longer bonds may be left out.", "The remaining notes are on the crystal's structure and ground state.", "The gap of an oxide of Zn, Cd, In or tetravalent Sn in r²SCAN is often half the real one."], "caution": "Some of these results are doubtful; see the notes after them.", "values": {"host_band_gap_eV": 2.36, "stable_charges": [1, 0, -1], "transition_levels": [{"charges": "+1/0", "above_valence_band_eV": 1.75, "below_conduction_band_eV": 0.61}, {"charges": "0/-1", "above_valence_band_eV": 1.79, "below_conduction_band_eV": 0.57}]}, "structure": {"cell": {"a": 6.69, "b": 8.858, "c": 7.206, "beta": 114.86}, "sites": [["Cd", "4e", 0, 0.3355, 0.25], ["Pt", "4a", 0, 0, 0], ["Ge", "4e", 0, 0.6848, 0.25], ["O", "4e", 0, 0.0933, 0.25], ["O", "8f", 0.1149, 0.2054, 0.6159], ["O", "8f", 0.1835, 0.4458, 0.9252]], "relaxed_in": "r²SCAN", "starting_structure": "a calculated one from the Alexandria database"}, "ground_state": {"method": "r²SCAN", "program": "our DFT code", "energy_above_hull_meV_per_atom": 38, "magnetic_order": "none"}, "notes_on_the_results": {"notes": ["Charges from +1 to −1 were calculated, in a supercell of 80 atoms whose images lie 10.1 Å apart. There, at one mean-value k-point, away from Γ, VASP relaxed 14 defect structures with PBEsol, and then, with r²SCAN, the best at each charge that the defect held. A relaxation stops, often at its first step in the second functional, once it is predicted to gain under 4 meV more in the first or 8 meV in the second, and that gain is counted. One that runs out of steps may have up to 50 meV left. The size correction (after Kumagai and Oba) uses a static permittivity of 9.5 to 16.1 by axis. Of three sites it is on the one that is lowest at a charge of +1, by 0.62 and 0.71 eV in PBEsol. Its other charges were started only there, and on another site its levels may differ.", "VASP then ran HSE06 on four of the defect's structures and on the perfect cell, with the atoms held. Those are the states that were stable in r²SCAN or might become so, and the hybrid hasn't tested any other charge. The valence-band top is the perfect cell's highest level, moved by r²SCAN's step from its k-point to the true top, and the gap of 2.4 eV is HSE06's by our DFT code. These values leave out spin–orbit coupling, which widens the ground state's gap by 0.07 eV.", "As the Fermi level rises through the gap, the defect's charge goes from +1 to 0, then −1. (+1/0) lies 1.75 eV above the valence-band top and 0.61 eV below the conduction-band bottom. (0/−1) lies 1.79 eV above the valence-band top and 0.57 eV below the conduction-band bottom.", "Counting from the valence-band top, the study from r²SCAN's energies, in the same gap, has (+1/0) at 1.75 eV; (0/−1) at 1.83 eV. That study's energy at a charge of 0 isn't plain r²SCAN's, whose self-interaction tends to spread a carrier. The trapped electron's energy is taken from its orbital, as calculated in the same structure without that carrier.", "At a charge of +1, it has 2 Pt at 2.05 Å and 1 Cd at 2.29 Å, where O had 2 Pt at 1.98 Å and 1 Cd at 2.15 Å. At a charge of 0, with one unpaired electron and 62% of the atoms' spin on one Pt, it has 2 Pt at 2.00 to 2.21 Å and 1 Cd at 2.20 Å, where O had 2 Pt at 1.98 Å and 1 Cd at 2.15 Å. At a charge of −1, it has 1 Pt at 1.98 Å and 1 Cd at 2.18 Å, where O had 2 Pt at 1.98 Å and 1 Cd at 2.15 Å (of which 1 Pt is now 2.50 Å away), and lies 0.6 Å off the site, and one O atom has moved 1.2 Å away from the defect's site.", "With self-interaction taken out, the study in r²SCAN traps an electron 0.61 eV from the conduction-band bottom, at a charge of 0. Methods can differ by half an eV or more on such a carrier, even on one structure.", "The charge 0 is stable by only 0.02 eV, which is within this method's error, so it may not be stable at all."], "on_the_method": {"known_error": "Twenty donors' levels were 0.13 eV from measured ones on average, but the eight deeper than 0.1 eV were 0.3 off and the worst 1.2."}}, "run_times": {"this_property": ["Our DFT code, r²SCAN single point (16 atoms, 48 k-points): 11 s on 4 vCPUs (Intel Xeon).", "Our DFT code, HSE06 single point with band energies (16 atoms, 84 k-points, bands at 4 k-points): 83 s on 16 vCPUs (AMD EPYC).", "Our DFT code, r²SCAN single point with band energies (16 atoms, 120 k-points, bands at 4 k-points): 18 s on 4 vCPUs (Intel Xeon).", "Our DFT code, r²SCAN DFPT Γ-point phonons, permittivity and Born charges with their ground state (16 atoms, 144 k-points, further k-points of its own for the field's response): 2.0 min on 16 vCPUs (AMD EPYC).", "pydefect, finite-size charge corrections, 21 runs: 2 to 3 s each on 4 vCPUs, summing to 46 s.", "Its runs, timed or not, include those on the perfect crystal, and the semilocal search for the defect's structures."]}}